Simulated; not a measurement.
{"formula": "BaMg2Si2O7", "space_group": "C2/c", "property": "lattice thermal conductivity", "of": {"temperature_K": 600}, "method": {"name": "the phonons' Boltzmann equation with three-phonon, four-phonon and isotope scattering, and wave-like tunnelling between branches, on forces from r²SCAN", "program": "The DFT code, phono3py 4.13 and FourPhonon 1.3, with our own scripts for the force constants", "known_error": "In our test of r²SCAN near 300 K on 7 crystals with such strongly damped phonons, it was typically a factor of 1.4 from the measured value, and mostly too low."}, "notes": ["The conductivity is a mean over directions, for the perfect lattice as it is at 0 K, whether or not that survives to this temperature.", "The force constants were fitted to the forces in 70 randomly displaced supercells, with Born charges found by perturbation theory with r²SCAN.", "The strongest bonds set the cubic forces' share, which says little of a loosely held atom.", "The carriers' medians are weighted by the heat that each mode carries, and that of the free path needn't be the product of the other two. These medians follow whichever modes still carry the heat, so more scattering can raise them.", "Branches are counted from the lowest at each wavevector.", "The phonons' mesh has 90 wavevectors, and a listed mode's share of the heat is that of all its equivalent wavevectors together. The modes nearest Γ also stand for the longer waves that the mesh misses, so their shares, and those of the lowest frequencies, depend on the mesh. The four-phonon rates are sampled at random, so the lifetime and share of a mode that is scattered mostly that way can be far off.", "Tunnelling between branches is in the conductivity, and is left out of the shares of the heat and of the medians.", "An element's sites are numbered in the order in which the structure lists them.", "Wavevectors q are in the reciprocal axes of the conventional cell.", "The remaining notes are on the crystal's structure and ground state.", "The gap in r²SCAN is typically 20 to 30% too narrow, by our tests."], "caution": "Some of these results are doubtful; see the notes after them.", "values": {"conductivity_W_per_m_K": 1.4, "conductivity_by_axis_W_per_m_K": {"a": 1.1, "b": 1.6, "c": 1.5}, "isotopically_pure_conductivity_W_per_m_K": 1.4, "conductivity_in_100_nm_grains_W_per_m_K": 1.3, "conductivity_by_axis_within_one_100_nm_grain_W_per_m_K": {"a": 1.0, "b": 1.6, "c": 1.3}, "frequency_below_which_heat_is_carried_in_100_nm_grains_cm-1": {"50%": 57, "90%": 411}, "percent_of_heat_by_the_lowest_three_branches_in_100_nm_grains": 52, "lattice_thermal_diffusivity_mm2_per_s": 0.5, "isochoric_heat_capacity_MJ_per_m3_K": 2.78, "heat_carriers": {"median_free_path_nm": 6.2, "median_speed_km_per_s": 2.9, "median_lifetime_ps": 2.1, "percent_of_heat_capacity_that_carries_half_the_heat": 0.21}, "frequency_below_which_heat_is_carried_cm-1": {"50%": 48, "90%": 374}, "percent_of_heat_by_frequency_cm-1": {"0 to 50": 56, "50 to 100": 11, "100 to 150": 5, "150 to 200": 5, "200 to 250": 4, "250 to 300": 4, "300 to 350": 3, "350 to 400": 2, "400 to 450": 2, "450 to 500": 2, "over 500": 5}, "percent_of_heat_by_branch": {"1": 22, "2": 25, "3": 13, "4": 1, "5": 1, "6": 1, "7 to 144": 37}, "modes_that_carry_the_most_heat": [{"branch": 1, "at": "q = (0, 0, 1/3)", "equivalent_wavevectors": 2, "frequency_cm-1": 28, "speed_km_per_s": 3.3, "lifetime_ps": 20, "percent_of_heat": 12.0}, {"branch": 3, "at": "q = (0, 0, 1/3)", "equivalent_wavevectors": 2, "frequency_cm-1": 48, "speed_km_per_s": 5.5, "lifetime_ps": 5.4, "percent_of_heat": 8.9}, {"branch": 2, "at": "q = (1/5, 0, 0)", "equivalent_wavevectors": 2, "frequency_cm-1": 33, "speed_km_per_s": 3.4, "lifetime_ps": 13, "percent_of_heat": 8.4}, {"branch": 2, "at": "q = (0, 0, 1/3)", "equivalent_wavevectors": 2, "frequency_cm-1": 32, "speed_km_per_s": 3.8, "lifetime_ps": 7.6, "percent_of_heat": 6.0}, {"branch": 1, "at": "q = (0, 1/3, 1/3)", "equivalent_wavevectors": 4, "frequency_cm-1": 37, "speed_km_per_s": 3.0, "lifetime_ps": 5.3, "percent_of_heat": 4.4}, {"branch": 2, "at": "q = (0, 1/3, 0)", "equivalent_wavevectors": 2, "frequency_cm-1": 34, "speed_km_per_s": 3.7, "lifetime_ps": 5.1, "percent_of_heat": 3.9}, {"branch": 3, "at": "q = (1/5, 0, 0)", "equivalent_wavevectors": 2, "frequency_cm-1": 44, "speed_km_per_s": 3.9, "lifetime_ps": 2.0, "percent_of_heat": 1.9}, {"branch": 2, "at": "q = (1/5, 0, 1/3)", "equivalent_wavevectors": 2, "frequency_cm-1": 43, "speed_km_per_s": 3.3, "lifetime_ps": 2.9, "percent_of_heat": 1.5}], "heat_capacity_weighted_anharmonic_linewidth_percent_of_frequency": 7.9, "that_linewidth_without_four_phonon_scattering_percent": 4.7, "cubic_forces_at_classical_thermal_displacements_percent_of_harmonic": 20, "four_phonon_percent_of_heat_carrying_phonons_scattering": 27, "tunnelling_percent_of_conductivity": 65}, "structure": {"cell": {"a": 7.245, "b": 12.688, "c": 13.755, "beta": 90.21}, "sites": [["Ba", "8f", 0.1996, 0.0179, 0.1204], ["Mg", "4e", 0, 0.2293, 0.25], ["Mg", "4e", 0, 0.7691, 0.25], ["Mg", "8f", 0.0391, 0.235, 0.5095], ["Si", "8f", 0.1762, 0.3957, 0.6207], ["Si", "8f", 0.2142, 0.3729, 0.1337], ["O", "8f", 0.0049, 0.3204, 0.8654], ["O", "8f", 0.0762, 0.2741, 0.1138], ["O", "8f", 0.0911, 0.483, 0.1204], ["O", "8f", 0.1148, 0.1158, 0.9408], ["O", "8f", 0.1704, 0.1151, 0.2957], ["O", "8f", 0.222, 0.1418, 0.7536], ["O", "8f", 0.2514, 0.1394, 0.486]], "relaxed_in": "r²SCAN", "starting_structure": "a measured one from the Crystallography Open Database"}, "ground_state": {"method": "r²SCAN", "program": "dft", "energy_above_hull_meV_per_atom": 3, "magnetic_order": "none"}, "notes_on_the_results": {"notes": ["The conductivity would be 21% higher without four-phonon scattering, and unchanged in the relaxation-time approximation.", "Our own correction for the longest sound waves, which phono3py's mesh samples poorly, gives 8% of the conductivity.", "The grains' walls are taken to scatter every phonon. The conductivity in grains includes 0.91 W/(m K) of tunnelling, which was calculated again with the walls' scattering added to the modes' widths. The values by axis within one grain include tunnelling.", "Tunnelling isn't calculated again for the mean values without four-phonon scattering and with one isotope of each element, but is held at 0.91 W/(m K).", "By the fitted force constants, the lowest optical mode at Γ is 54 cm⁻¹, with 54% of its kinetic energy on O (28% on O6), 23% on Mg (18% on Mg1) and 17% on Ba; and the lowest mode of the waves that double the cell, at q = (1/2, 1/2, 1/2), is 34 cm⁻¹, with 48% of its kinetic energy on O (26% on O6), 30% on Ba and 16% on Mg. Under 40 cm⁻¹ the fit can be off by tens of cm⁻¹, and can hide a weak instability. A mode can be low because its atoms are heavy, so these shares needn't show which atom is held most loosely.", "At 600 K its phonons are strongly damped. Heat then also shifts their frequencies, which is left out, and can change the value by a third or more.", "A separate calculation of its harmonic spectrum, by frozen waves, found no imaginary mode at its own wavevectors."]}, "run_times": {"this_property": ["Drawing of randomly displaced supercells: 8 s on 4 vCPUs (AMD EPYC).", "r²SCAN single point, 74 runs: from 10 s (144 atoms, 1 k-point) to 54 s (240 atoms, 4 k-points) on 16 vCPUs (AMD EPYC), summing to 28 min.", "r²SCAN DFPT permittivity and Born charges with their ground state (48 atoms, 16 k-points, further k-points of its own for the field's response): 29 s on 16 vCPUs (AMD EPYC).", "phono3py and FourPhonon, phonon Boltzmann transport with three-phonon scattering and randomly sampled four-phonon processes, after a fit of force constants to given forces (48 atoms, 90 three-phonon q-points): 25 min on 16 vCPUs (AMD EPYC).", "Together these used 14 vCPU-hours."]}}